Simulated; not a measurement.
{"formula": "Ca4Mg[B4O6(OH)6](CO3)2", "space_group": "C2/m", "property": "lattice thermal conductivity", "of": {"temperature_K": 300}, "method": {"name": "harmonic phonons by finite displacements in r²SCAN+rVV10", "program": "Our DFT code for the forces and phonopy 4.13 for the interpolation, with our own scripts for the force constants and sums", "known_error": "In our tests of r²SCAN, 11 of 136 crystals with a measured structure had an imaginary mode, and in 7 crystals whose lowest mode was at 20i to 73i cm⁻¹, VASP's lay within 9 cm⁻¹ of it."}, "notes": ["The remaining notes are on the crystal's structure and ground state.", "The gap in r²SCAN+rVV10 is typically 20 to 30% too narrow, by our tests."], "caution": "Some of these results are doubtful; see the notes after them.", "values": {"conductivity_W_per_m_K": null}, "structure": {"cell": {"a": 17.286, "b": 8.53, "c": 4.447, "beta": 101.37}, "sites": [["Ca", "8j", 0.1569, 0.2332, 0.1442], ["Mg", "2a", 0, 0, 0], ["H", "4i", 0.2181, 0, 0.6795], ["H", "8j", 0.0073, 0.3968, 0.2105], ["B", "4h", 0, 0.2288, 0.5], ["B", "4i", 0.099, 0, 0.6141], ["C", "4i", 0.3101, 0, 0.2546], ["O", "4i", 0.1025, 0, 0.303], ["O", "4i", 0.1803, 0, 0.8139], ["O", "4i", 0.3532, 0, 0.0503], ["O", "8j", 0.0455, 0.3271, 0.3255], ["O", "8j", 0.0569, 0.138, 0.7189], ["O", "8j", 0.2128, 0.3679, 0.6491]], "relaxed_in": "r²SCAN+rVV10", "starting_structure": "a measured one from the Crystallography Open Database"}, "ground_state": {"method": "r²SCAN+rVV10", "program": "our DFT code", "energy_above_hull_meV_per_atom": 32, "magnetic_order": "none"}, "notes_on_the_results": {"notes": ["No conductivity was calculated, since the Boltzmann equation needs every phonon to be real.", "There are imaginary modes at 6 of the 6 wavevectors that were calculated. The lowest calculated mode is 635i cm⁻¹ at Γ. It has 99% of its kinetic energy on H. H moves furthest. So the crystal would distort at 0 K, unless zero-point motion prevents it. Heat can make such a structure stable, which harmonic phonons can't show."]}, "run_times": {"this_property": ["Our DFT code, r²SCAN+rVV10 single point, 262 runs: from 10 s (35 atoms, 64 k-points) to 56 s (70 atoms, 32 k-points) on 16 vCPUs, summing to 1.7 h.", "Our DFT code, r²SCAN DFPT permittivity and Born charges with their ground state (35 atoms, 32 k-points, further k-points of its own for the field's response): 14 s on 16 vCPUs (Intel Xeon).", "phonopy, phonon spectrum and thermal properties from given force constants (35 atoms): 23 s on 4 vCPUs (AMD EPYC).", "phonopy, phonon density of states from given force constants (35 atoms): 11 s on 4 vCPUs (AMD EPYC).", "Together these used 27 vCPU-hours."]}}